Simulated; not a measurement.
{"fragment": "MoH2", "formula": "MoH2", "face": "Mo₅Si₃(110)", "about": "Part of a network of reactions for the thermal atomic layer deposition of Mo5Si3 on itself. The slab was cut from the crystal at rev-vdW-DF2's lattice (a = 9.661, c = 4.905 Å), and is 6.8 Å thick, with its lowest 39% of atoms held and Si outermost. In rev-vdW-DF2 it had the lowest surface energy of 18 endings of 3 low-index faces that aren't polar, each in its smallest cell, at chemical potentials midway between those of the film's equilibria with its two neighbouring solids. In rev-vdW-DF2's tests of this slab with Cl, CO and an adatom, a finer k-mesh than the energies' moved an energy of adsorption by up to 0.01 eV (0.7%), a wider cell (where the site was the same) by 0.010 eV (0.5%), and more held layers by 0.11 eV (5.8%), where the percentages are of those energies' mean size.", "method": "Plane-wave PAW DFT. rev-vdW-DF2 made the structures and vibrations, from starts that learned potentials proposed, and r²SCAN+rVV10, optB88-vdW and RPBE are single points on those structures. optB88-vdW is close kin to rev-vdW-DF2, so their agreement shows little, and RPBE has no dispersion, so it binds large fragments too weakly. A star marks what is adsorbed. Each fragment is alone in its cell on a clean face, where a film that grows is crowded and rough. Energies are electronic, with no zero-point energy unless they say so. The slab is Mo30Si24, with its lowest 21 atoms held, in a cell of 1.01 nm² by 22.5 Å, with a dipole correction. Its k-mesh is 2×2 shifted for structures and 3×3 for energies, which are extrapolated from a Gaussian smearing of 0.2 eV. Each energy had a search for lower electronic states. rev-vdW-DF2's also tested for a magnet, and the other methods have spin only where it found one. Free molecules and solids were relaxed in rev-vdW-DF2 too, in cells and meshes of their own, and each method has one cutoff for them and the slab. Atoms count as bonded within 1.22 times the sum of their covalent radii plus 0.1 Å, and hollows of different stacking aren't told apart. Wavenumbers are with the slab held still, so by the reduced mass the stretch of a bond to one of its atoms is too low, by up to about half where that atom is much the lighter.", "search": "The learned potential PET-MAD relaxed 32 starts, which were made by docking it at random sites. It then tried 16 changes to the lowest. Another learned potential relaxed 96 more starts. DFT relaxed 3 of the proposed structures.", "known_errors": ["Against 9 binding energies of H, O and small molecules on Ru, Rh and Ir, derived from measurements, the mean absolute error was 0.33 eV (29% of the mean size) in rev-vdW-DF2, 0.49 (43%) in r²SCAN+rVV10, 0.33 (29%) in optB88-vdW and 0.29 (25%) in RPBE. In rev-vdW-DF2, all of them were too strong. RPBE's error is mostly that of NH₃ and two alkanes, which it binds too weakly or not at all. In rev-vdW-DF2, 7 differences between them of over 0.2 eV (0.61 on average) were 25% off, and 100% had the right sign. So rev-vdW-DF2 missed our pass mark (0.2 eV and 25%, with differences under 50% off and 85% right in sign). Trends between faces are barely tested. No measured case had a halogen, a precursor or a large ligand, or was on Mo or a compound.", "In all 26 whole reactions that were checked against tabulated enthalpies (of metal halides, carbonyls and RuO₄), all four methods put the way from the gaseous precursor to the film too far uphill, by a mean 1.6 to 1.9 eV a molecule (47% to 57% of the mean size). Their spread doesn't show this error, and how it's shared among the steps is unknown.", "A random 75 early fragments were searched again, about three times as hard and from another seed. In rev-vdW-DF2 that found a state over 0.1 eV lower (3% of a mean formation energy) in 6 of them, by at most 0.8 eV. The larger ones among them had had about 50 to 65 starts on PET-MAD, where later ones have 112."], "first_starts_that_became_something_else_on_PET-MAD": {"MoH* + H*": 5}, "formation_energy_eV": {"reaction": "Mo(solid) + H2(g) → MoH2*", "rev-vdW-DF2": 0.53, "r²SCAN+rVV10": 0.41, "optB88-vdW": 0.56, "RPBE": 0.61, "range": "0.20 eV, 38% of their mean size (0.15 eV without RPBE)", "signs": "agree"}, "in_rev-vdW-DF2": {"bonded": "Mo to 3 Mo and 3 Si; H to 1 Mo (×2)", "bonds_to_the_slab_Å": {"Mo1–Si(s)": [2.38, 2.46, 2.46], "Mo1–Mo(s)": [2.88, 2.9, 2.9], "H2–Mo(s)": [1.86], "H3–Mo(s)": [1.86]}, "own_bonds_Å": {"Mo1–H2": 1.96, "Mo1–H3": 1.96}, "bader_charge_e": -0.43, "bader_charges_e": {"Mo1": 0.36, "H2": -0.4, "H3": -0.4}, "work_function_eV": {"clean": 4.92, "with_it": 4.59}, "d_band_centre_of_the_bonded_atoms_when_clean_eV": -0.35, "largest_move_of_a_slab_atom_Å": 0.2, "wavenumbers_cm-1": "121 190 202 430 466 934 948 1298 1308", "poses_and_their_eV_above_it_on_the_structures_mesh": [["Mo to 3 Mo and 3 Si; H to 1 Mo (×2)", 0.0], ["Mo to 3 Mo and 3 Si; H to 1 Mo; H to 1 Si", 0.38], ["Mo to 3 Mo and 3 Si; H to 1 Mo", 0.41]], "structure_Å": "Mo1 0.00 0.00 0.69; H2 -1.80 0.77 0.83; H3 0.89 -1.74 0.82; Mo(s) 0.65 0.70 -2.03; Si(s) -1.09 -1.17 -1.08; Mo(s) -1.92 1.50 -0.88; Mo(s) 1.64 -1.81 -0.88; Si(s) 2.28 0.66 0.07; Si(s) 0.50 2.32 0.07"}, "run_times": ["a search for a fragment's poses with the learned potential PET-MAD (57 atoms): 402 s on 16 vCPUs (Intel Xeon).", "relaxations with a learned potential, and not DFT (57 atoms): 13 s on one shared H100.", "rev-vdW-DF2 relaxation of a slab, 4 runs (54 to 57 atoms): 20 to 193 s each on 16 vCPUs (AMD EPYC, Intel Xeon).", "rev-vdW-DF2 single point on a slab, with a search for lower electronic states, 3 runs (54 to 57 atoms): 14 to 177 s each on 16 vCPUs (AMD EPYC, Intel Xeon).", "r²SCAN+rVV10 single point on a slab, with a search for lower electronic states, 2 runs (54 to 57 atoms): 105 to 124 s each on 16 vCPUs (Intel Xeon).", "optB88-vdW single point on a slab, with a search for lower electronic states, 2 runs (54 to 57 atoms): 19 to 91 s each on 16 vCPUs (AMD EPYC, Intel Xeon).", "RPBE single point on a slab, with a search for lower electronic states, 2 runs (54 to 57 atoms): 16 to 27 s each on 16 vCPUs (AMD EPYC, Intel Xeon).", "rev-vdW-DF2 force constants of an adsorbate by finite differences in the DFT code (57 atoms): 110 s on 16 vCPUs (AMD EPYC)."]}